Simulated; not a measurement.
{"formula": "BaTeF6", "space_group": "Fdd2", "property": "lattice thermal conductivity", "of": {"temperature_K": 600}, "method": {"name": "the phonons' Boltzmann equation with three-phonon, four-phonon and isotope scattering, and wave-like tunnelling between branches, on forces from r²SCAN", "program": "The DFT code, phono3py 4.13 and FourPhonon 1.3, with our own scripts for the force constants", "known_error": "In our tests near 300 K, some in PBEsol, crystals that were too anharmonic for this method or had imaginary modes came out at 0.3 to 4 times the measured value."}, "notes": ["An element's sites are numbered in the order in which the structure lists them.", "Wavevectors q are in the reciprocal axes of the conventional cell.", "The values leave out spin–orbit coupling.", "The remaining notes are on the crystal's structure and ground state.", "The gap of a halide in r²SCAN is typically 25 to 35% too narrow, by our tests.", "With spin–orbit coupling a gap in r²SCAN is usually too narrow, so it needn't be nearer the real one than the gap without."], "caution": "Some of these results are doubtful; see the notes after them.", "structure": {"cell": {"a": 15.105, "b": 15.254, "c": 8.956}, "sites": [["Ba", "16b", 0.0766, 0.116, 0], ["Te", "16b", 0.1061, 0.1433, 0.5613], ["F", "16b", 0.0053, 0.1584, 0.7067], ["F", "16b", 0.0186, 0.3932, 0.7512], ["F", "16b", 0.0848, 0.2657, 0.4949], ["F", "16b", 0.0831, 0.4482, 0.4594], ["F", "16b", 0.0901, 0.4572, 0.9697], ["F", "16b", 0.1096, 0.2992, 0.9553]], "relaxed_in": "r²SCAN", "starting_structure": "a measured one from the Crystallography Open Database"}, "values": {"conductivity_W_per_m_K": null}, "ground_state": {"method": "r²SCAN", "program": "dft", "energy_above_hull_meV_per_atom": 0, "magnetic_order": "none"}, "notes_on_the_results": {"notes": ["The conductivity isn't settled, since at 600 K the calculated widths of its phonons are on average 34.8% of their frequencies, counting none as over 100%, and we trust this perturbation theory only up to 8%. Without four-phonon scattering, whose calculated rates are unsure once they are so high, the mean width would be 14.4%. The fitted force constants give no imaginary phonon.", "The mesh of phonons is too coarse for it. The solution itself came to 0.60 W/(m K), as a mean over directions. That and the figures below may be far off, and count as no values. In our tests, crystals that were too anharmonic mostly came out at 0.4 to 0.9 times their measured conductivities, but CuI at 4 times. The force constants were fitted to the forces in 70 randomly displaced supercells, with Born charges found by perturbation theory with r²SCAN.", "By direction, the solution came to 0.66 W/(m K) along a, 0.55 along b and 0.57 along c.", "The heat capacity is 2.47 MJ/(m³ K). In displacements as large as classical thermal motion's, the cubic forces are 26% of the harmonic ones. The strongest bonds set that figure, which says little of a loosely held atom. Over all the modes, most of which carry little heat, the phonons' widths are on average 34.8% of their frequencies, and would be 14.4% without four-phonon scattering. Four-phonon collisions make 50% of the scattering of those that carry the heat.", "Half of the heat is carried by phonons below 33 cm⁻¹, and nine tenths below 347, in a spectrum that reaches 627 and whose widest gap runs from 364 to 433. Half is carried by free paths of over 0.42 nm, in modes that hold 0.61% of the heat capacity. Half is carried by phonons that are faster than 1.4 km/s, and half by those that live longer than 0.28 ps. These medians follow whichever modes still carry the heat, so more scattering can raise them.", "By frequency, in steps of 50 cm⁻¹ from zero, the shares of the heat are 55, 15, 6, 4, 3, 5, 2, 1, 1 and 3%, with 4% above 500. By branch, counted from the lowest at each wavevector, the first 6 carry 30, 15, 8, 1, 1 and 0%, and the other 90 together 46%.", "These are the 8 modes with the largest shares of the heat on this mesh of 180 wavevectors, each with its number of equivalent wavevectors, its frequency, speed and lifetime, and their joint share: branch 1 at q = (0, 0, 1/5), ×2, 14 cm⁻¹, 1.8 km/s, 5.2 ps, 7.7%; branch 1 at q = (1/3, 0, 1/5), ×4, 18 cm⁻¹, 1.7 km/s, 2.6 ps, 5.8%; branch 3 at q = (0, 1/3, 0), ×2, 28 cm⁻¹, 3.4 km/s, 0.73 ps, 3.6%; branch 1 at q = (0, 1/3, 0), ×2, 11 cm⁻¹, 1.4 km/s, 4.0 ps, 3.4%; branch 1 at q = (1/3, 1/3, 1/5), ×8, 20 cm⁻¹, 1.5 km/s, 1.1 ps, 3.0%; branch 2 at q = (0, 1/3, 0), ×2, 14 cm⁻¹, 1.8 km/s, 2.2 ps, 3.0%; branch 1 at q = (0, 1/3, 1/5), ×4, 19 cm⁻¹, 1.7 km/s, 1.3 ps, 2.9%; branch 1 at q = (1/3, 0, 0), ×2, 11 cm⁻¹, 1.5 km/s, 2.3 ps, 2.1%. The modes nearest Γ also stand for the longer waves that the mesh misses, so their shares, and those of the lowest frequencies, depend on the mesh. The four-phonon rates are sampled at random, so the lifetime and share of a mode that is scattered mostly that way can be far off.", "It would be 12% higher without four-phonon scattering, the same with one isotope of each element, and the same by relaxation times. Tunnelling between modes gives 94% of it, or 0.56 W/(m K), which is left out of the shares of the heat above. In grains of 100 nm, whose walls scatter every phonon, it is 0.60 W/(m K), or 100% as much. That includes 0.56 W/(m K) of tunnelling, which was calculated again with the walls' scattering added to the modes' widths. Of the heat in those grains, tunnelling aside, half is carried below 33 cm⁻¹ and nine tenths below 352, and the lowest three branches carry 51%. With tunnelling, the conductivity within such a grain is 0.66 W/(m K) along a, 0.55 along b and 0.57 along c. Tunnelling isn't calculated again for the mean values without four-phonon scattering and with one isotope of each element, but is held at 0.56 W/(m K).", "By the fitted force constants, the lowest optical mode at Γ is 37 cm⁻¹, with 75% of its kinetic energy on F (24% on F6 and 18% on F1) and 23% on Te; and the lowest mode of the waves that double the cell, at the zone-boundary point q = (0, 1, 0), is 28 cm⁻¹, with 36% of its kinetic energy on Te, 35% on F and 30% on Ba. Under 40 cm⁻¹ the fit can be off by tens of cm⁻¹, and can hide a weak instability. A mode can be low because its atoms are heavy, so these shares needn't show which atom is held most loosely.", "At 600 K its phonons are strongly damped. Heat then also shifts their frequencies, which is left out, and can change the value by a third or more.", "A separate calculation of its harmonic spectrum, by frozen waves, found no imaginary mode at its own wavevectors.", "The remaining notes are on the crystal's structure and ground state.", "The ground state's band edges weren't searched for again with spin–orbit coupling, so its gap with that may be too wide."]}, "run_times": {"this_property": ["Drawing of randomly displaced supercells: 4 s on 4 vCPUs (AMD EPYC).", "r²SCAN single point, 74 runs: from 9 s (96 atoms, 2 k-points) to 42 s (160 atoms, 4 k-points) on 16 vCPUs (AMD EPYC), summing to 28 min.", "r²SCAN DFPT permittivity and Born charges with their ground state (32 atoms, 3×3×3 k-mesh, further k-points of its own for the field's response): 36 s on 16 vCPUs (AMD EPYC).", "phono3py and FourPhonon, phonon Boltzmann transport with three-phonon scattering and randomly sampled four-phonon processes, after a fit of force constants to given forces (32 atoms, 180 three-phonon q-points): 11 min on 16 vCPUs (Intel Xeon).", "Together these used 10 vCPU-hours."]}}